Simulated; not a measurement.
{"formula": "Pb2CeMnO6", "space_group": "C2/m", "property": "refractive index and optical absorption", "method": {"name": "r²SCAN+U by independent particles, moved to HSE06's gap, without excitons, local fields, phonons or spin–orbit coupling", "program": "dft", "known_error": "We have no test on magnets, and in our tests on 54 other crystals with direct gaps over 1.2 eV, it missed the refractive index measured below the gap by 3% on average."}, "notes": ["In a magnet one shift for all transitions is crude, and those within an ion's own shell, which colour many such crystals, are missing. If p, d or f levels of Pb form a band edge, spin–orbit coupling mixes them, which can brighten a weak or forbidden transition, though not one that parity forbids, and can shrink the spread between polarisations. r²SCAN+U misplaces the f levels of Ce, so the transitions from or to them are unreliable.", "Spin–orbit coupling, which is left out, narrows the band gap by an estimated 0.09 eV, and may move the onsets by as much.", "The onsets share the error of HSE06's gap. In our tests on 44 magnetic insulators of 3d metals, HSE06 missed the measured gap, mostly an edge of absorption, by 0.7 eV on average, and was usually too wide.", "The remaining notes are on the crystal's structure and ground state.", "In our tests on oxides, the gap in r²SCAN with a U missed measured ones by 0.5 eV on average, and was about as often too wide as too narrow.", "r²SCAN+U can choose the wrong magnetic order, or give one to a crystal that really has none."], "structure": {"cell": {"a": 9.741, "b": 5.729, "c": 5.949, "beta": 124.26}, "sites": [["Pb", "4i", 0.2396, 0, 0.7086], ["Ce", "2a", 0, 0, 0], ["Mn", "2d", 0, 0.5, 0.5], ["O", "4i", 0.2689, 0, 0.2145], ["O", "8j", 0.0435, 0.264, 0.3189]], "relaxed_in": "r²SCAN+U (U = 1 eV on Ce and 1.7 eV on Mn)", "starting_structure": "a calculated one from the Alexandria database"}, "values": {"refractive_index_at_long_wavelengths": 2.58, "electronic_permittivity": 6.65, "refractive_index_at_589_nm": 2.75, "refractive_index_at_589_nm_by_polarisation": {"along c": 2.7, "along b": 2.71, "perpendicular to the bc plane": 2.85}, "birefringence_at_long_wavelengths": 0.114, "birefringence_at_589_nm": 0.145, "abbe_number": null, "onset_of_direct_absorption_at_1_per_μm_eV": 2.79, "onset_above_band_gap_eV": 0.22, "onset_of_direct_absorption_at_10_per_μm_eV": 3.16, "direct_absorption_at_589_nm_per_μm": 0, "efficiency_of_an_ideal_solar_cell_0.5_μm_thick_by_direct_absorption_percent": 7.2}, "ground_state": {"method": "r²SCAN+U", "program": "dft", "energy_above_hull_meV_per_atom": 119, "magnetic_order": "antiferromagnetic"}, "notes_on_the_results": {"notes": ["Every transition is moved up by 0.97 eV, which makes the least direct gap 2.59 eV, as in HSE06. That is also its band gap, to within 0.02 eV.", "The transition across r²SCAN+U's least direct gap is forbidden or nearly so: its Kane energy 2|p|²/m is under 0.01 eV. The first transition at that point whose mean Kane energy is 1 eV or more lies 0.77 eV higher.", "Some polarisation reaches 1 per μm at 2.77 eV, and at 2.86 eV all of them do, a spread of 0.08 eV. The first polarisation lies along b and the last nearly perpendicular to the ab plane, 90° apart.", "Up to 10 eV, the mean ε₂, smoothed by 0.1 eV, has a peak of 9.9 at 5.6 eV.", "The mean index rises by 0.1764 from 656 to 486 nm, for an Abbe number of 9.9, which doesn't count, since the crystal absorbs at or near those wavelengths.", "Sunlight (AM1.5G) offers 5.3 mA/cm² above the band gap of 2.58 eV, of which a film 500 nm thick on a mirror, with no reflection at its front, absorbs 3.5. With only the radiative loss of a perfect absorber with that gap, a film's efficiency would be 7.2%."]}, "run_times": {"this_property": ["HSE06 single point with band energies (20 atoms, 30 k-points, bands at 5 k-points, spin-polarised): 4.5 min on 16 vCPUs (AMD EPYC).", "r²SCAN+U single point with independent-particle optics, 2 runs (20 atoms, 192 k-points, spin-polarised): 61 s (1 k-point for the optics, 63 empty bands) and 22 min (94 empty bands, k·p interpolation between the k-points) on 16 vCPUs (AMD EPYC).", "Together these used 7.2 vCPU-hours."]}}